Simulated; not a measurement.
{"formula": "YOF", "space_group": "R-3m", "property": "lattice thermal conductivity", "of": {"temperature_K": 600}, "method": {"name": "the phonons' Boltzmann equation with three-phonon, four-phonon and isotope scattering, and wave-like tunnelling between branches, on forces from r²SCAN", "program": "The DFT code, phono3py 4.13 and FourPhonon 1.3, with our own scripts for the force constants", "known_error": "In our test of r²SCAN near 300 K on 7 crystals with such strongly damped phonons, it was typically a factor of 1.4 from the measured value, and mostly too low."}, "notes": ["The conductivity is a mean over directions, for the perfect lattice as it is at 0 K, whether or not that survives to this temperature.", "The force constants were fitted to the forces in 124 randomly displaced supercells, with Born charges found by perturbation theory with r²SCAN.", "The strongest bonds set the cubic forces' share, which says little of a loosely held atom.", "The carriers' medians are weighted by the heat that each mode carries, and that of the free path needn't be the product of the other two. These medians follow whichever modes still carry the heat, so more scattering can raise them.", "Branches are counted from the lowest at each wavevector.", "The phonons' mesh has 2,025 wavevectors, and a listed mode's share of the heat is that of all its equivalent wavevectors together. The modes nearest Γ also stand for the longer waves that the mesh misses, so their shares, and those of the lowest frequencies, depend on the mesh.", "Tunnelling between branches is in the conductivity, and is left out of the shares of the heat and of the medians. Tunnelling isn't calculated again for any figure in grains, with one isotope or without four-phonon scattering.", "The grains' walls are taken to scatter every phonon.", "Wavevectors q are in the reciprocal axes of the conventional cell.", "The remaining notes are on the crystal's structure and ground state.", "The gap in r²SCAN is typically 20 to 30% too narrow, by our tests."], "caution": "Some of these results are doubtful; see the notes after them.", "structure": {"cell": {"a": 3.797, "c": 18.904}, "sites": [["Y", "6c", 0, 0, 0.2415], ["O", "6c", 0, 0, 0.1213], ["F", "6c", 0, 0, 0.3695]], "relaxed_in": "r²SCAN", "starting_structure": "a measured one from the Crystallography Open Database"}, "values": {"conductivity_W_per_m_K": 3.8, "conductivity_by_axis_W_per_m_K": {"a": 4.2, "b": 4.2, "c": 3.0}, "isotopically_pure_conductivity_W_per_m_K": 3.8, "conductivity_in_100_nm_grains_W_per_m_K": 3.2, "lattice_thermal_diffusivity_mm2_per_s": 1.3, "isochoric_heat_capacity_MJ_per_m3_K": 3.0, "heat_carriers": {"median_free_path_nm": 8.3, "median_speed_km_per_s": 3.5, "median_lifetime_ps": 2.3, "percent_of_heat_capacity_that_carries_half_the_heat": 1.3}, "frequency_below_which_heat_is_carried_cm-1": {"50%": 88, "90%": 256}, "percent_of_heat_by_frequency_cm-1": {"0 to 50": 26, "50 to 100": 29, "100 to 150": 18, "150 to 200": 12, "200 to 250": 4, "250 to 300": 4, "300 to 350": 3, "over 350": 4}, "percent_of_heat_by_branch": {"1": 23, "2": 27, "3": 24, "4": 5, "5": 7, "6": 2, "7 to 18": 12}, "modes_that_carry_the_most_heat": [{"branch": 3, "at": "q = (1/15, 0, 0)", "equivalent_wavevectors": 6, "frequency_cm-1": 46, "speed_km_per_s": 6.9, "lifetime_ps": 16, "percent_of_heat": 6.6}, {"branch": 1, "at": "q = (1/15, 0, 0)", "equivalent_wavevectors": 6, "frequency_cm-1": 25, "speed_km_per_s": 3.8, "lifetime_ps": 30, "percent_of_heat": 4.0}, {"branch": 2, "at": "q = (1/15, 0, 0)", "equivalent_wavevectors": 6, "frequency_cm-1": 26, "speed_km_per_s": 4.2, "lifetime_ps": 16, "percent_of_heat": 2.5}, {"branch": 3, "at": "q = (1/15, 0, 1/3)", "equivalent_wavevectors": 6, "frequency_cm-1": 65, "speed_km_per_s": 7.0, "lifetime_ps": 6.8, "percent_of_heat": 2.5}, {"branch": 2, "at": "q = (0, 1/15, 1/3)", "equivalent_wavevectors": 6, "frequency_cm-1": 39, "speed_km_per_s": 4.1, "lifetime_ps": 17, "percent_of_heat": 2.1}, {"branch": 1, "at": "q = (0, 1/15, 1/3)", "equivalent_wavevectors": 6, "frequency_cm-1": 32, "speed_km_per_s": 3.9, "lifetime_ps": 15, "percent_of_heat": 1.7}, {"branch": 2, "at": "q = (1/15, 1/15, 1/3)", "equivalent_wavevectors": 12, "frequency_cm-1": 50, "speed_km_per_s": 4.2, "lifetime_ps": 7.2, "percent_of_heat": 1.6}, {"branch": 3, "at": "q = (0, 1/15, 1/3)", "equivalent_wavevectors": 6, "frequency_cm-1": 57, "speed_km_per_s": 6.2, "lifetime_ps": 5.4, "percent_of_heat": 1.5}], "heat_capacity_weighted_anharmonic_linewidth_percent_of_frequency": 5.8, "cubic_forces_at_classical_thermal_displacements_percent_of_harmonic": 21, "four_phonon_percent_of_heat_carrying_phonons_scattering": 10, "tunnelling_percent_of_conductivity": 15}, "ground_state": {"method": "r²SCAN", "program": "dft", "energy_above_hull_meV_per_atom": 0, "magnetic_order": "none"}, "notes_on_the_results": {"notes": ["The conductivity would be 10% higher without four-phonon scattering, and unchanged in the relaxation-time approximation.", "Our own correction for the longest sound waves, which phono3py's mesh samples poorly, gives 10% of the conductivity.", "At 600 K its phonons are strongly damped. Heat then also shifts their frequencies, which is left out, and can change the value by a third or more.", "A separate calculation of its harmonic spectrum, by frozen waves, found no imaginary mode at its own wavevectors."]}, "run_times": {"this_property": ["Drawing of randomly displaced supercells: 1 s on 4 vCPUs (Intel Xeon).", "r²SCAN single point, 128 runs: from 3 s (18 atoms, 2×2×2 k-mesh) to 16 s (30 atoms, 16 k-points) on 4 vCPUs, summing to 17 min.", "r²SCAN DFPT permittivity and Born charges with their ground state (6 atoms, 108 k-points): 23 s on 4 vCPUs (Intel Xeon).", "phono3py and FourPhonon, phonon Boltzmann transport with three-phonon scattering and randomly sampled four-phonon processes, after a fit of force constants to given forces (6 atoms, 2,025 three-phonon q-points): 2.8 min on 16 vCPUs (AMD EPYC).", "Together these used 1.9 vCPU-hours."]}}